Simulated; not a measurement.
{"formula": "Ti2VCo", "space_group": "Fm-3m", "property": "plasma frequency and Fermi velocity", "method": {"name": "r²SCAN", "program": "The DFT code and BoltzTraP2 26.3.1", "known_error": "In our tests on 28 metals, its plasma frequencies missed the measured ones by 13% in the median and were mostly too high, most of all in the magnets Fe and FeSn, at 1.7 and 2.6 times the measured."}, "notes": ["BoltzTraP2 interpolated the bands from 286 irreducible k-points. The sums over the Fermi surface are at 300 K, without spin–orbit coupling. The plasma frequency is Drude's, unscreened. All electrons are taken to have one mean free path λ, which isn't calculated. Correlations that make electrons heavier are left out.", "These are the figures of the magnetic order that is given, and can change much with that order.", "The remaining notes are on the crystal's structure and ground state.", "r²SCAN puts the magnetic metals Cr, Fe and Co too low in energy beside many of their compounds, so one that has been made can seem unstable, most of all where that element is among its competing phases.", "r²SCAN can give a metal moments that are too large, or that the real one lacks, and can choose the wrong order."], "caution": "The crystal's structure or ground state is in some doubt; see the notes after the results.", "values": {"plasma_frequency_eV": 3.5, "rms_fermi_velocity_1e5_m_per_s": 2.93, "resistivity_times_mean_free_path_1e-16_ohm_m2": 12.8, "spin_polarisation_of_current_percent": -29}, "structure": {"cell": {"a": 6.123}, "sites": [["Ti", "8c", 0.25, 0.25, 0.25], ["V", "4a", 0, 0, 0], ["Co", "4b", 0.5, 0.5, 0.5]], "relaxed_in": "r²SCAN", "starting_structure": "a calculated one from the Alexandria database"}, "ground_state": {"method": "r²SCAN", "program": "dft", "energy_above_hull_meV_per_atom": 54, "magnetic_order": "ferrimagnetic", "kind_of_order_is_decided_in_this_method": false}, "notes_on_the_results": {"notes": ["The mean plasma frequency is 2.09 eV for the majority spin and 2.81 eV for the minority spin, which add in squares. In these sums the two spins have 0.10 and 0.69 states per eV and atom, with root-mean-square velocities of 5.03 and 2.50 × 10⁵ m/s. With one relaxation time, the current's spin polarisation is 29%, in favour of the minority spin.", "The remaining notes are on the crystal's structure and ground state.", "Another structure of this formula, one from Alexandria in space group P4/mmm, lies 47 meV per atom below the crystal.", "The magnetic order is undecided, since the lowest states are too close to rank with confidence."]}, "run_times": {"this_property": ["r²SCAN single point with band energies, 5 runs (4 atoms, 15×15×15 k-mesh, spin-polarised): from 9 s (bands at 286 k-points) to 14 s (bands at 120 k-points) on 4 vCPUs, summing to 58 s.", "BoltzTraP2, band interpolation and Boltzmann transport, 3 runs (4 atoms, 8 bands): from 9 s (56 irreducible k-points) to 12 s (286 irreducible k-points) on 4 vCPUs (Intel Xeon), summing to 30 s.", "Together these used 5.9 vCPU-minutes."]}}